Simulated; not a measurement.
{"film": "amorphous In–Ga–Zn oxide (In:Ga:Zn = 2:1:3)", "defect": "an oxygen vacancy", "method": "Plane-wave PAW DFT in VASP 6.6.1, with the potentials In_d, Ga_d_GW, Zn, O and H, at 450 eV, in a periodic amorphous cell of about 72 metal atoms, made self-consistent at the one k-point (¼, ¼, ¼). Each run begins with a rough one in PBEsol, which in a charged cell gives a BRMIX warning, as it starts from neutral atoms. Every run is a single point at a structure that r²SCAN relaxed in our DFT code, in a cell that a learned potential had quenched. A defect's structure is a minimum from a search about one site. It needn't be the lowest there, nor its charge the stable one. The cell has one defect for about 100 O, and a uniform background cancels any charge. Its O are matched to the perfect film's by the least movement, which also names any vacant site, and a distance from the defect is from the nearest of that site and its H. r²SCAN and LAK are meta-GGAs, and HSE06 is a screened hybrid. A quadrupole coupling, as NMR sees it, is C_Q = eQV_zz/h, where V_zz is the largest principal value in size of the electric field gradient at the nucleus, with the atoms at rest and no spin. η is that tensor's asymmetry, from 0 to 1, and near 1 the sign of C_Q means little. Q is 2.85783 for ²H, −25.58 for ¹⁷O, 772 for ¹¹⁵In, 107 for ⁷¹Ga and 122 for ⁶⁷Zn, in mb (Pyykkö, Mol. Phys. 116, 1328, 2018), the last good to 8%. The cores are frozen, so their polarisation is left out. The atoms described are any H, any hydroxyl's O, the nearest metal to any H on metal and, where electrons are trapped, the nearby metal or pair of metals whose spheres gain most s electrons in r²SCAN. Beside an H, those must also match the metals that hold the electrons in our DFT code. If that leaves no O or no metal, the most changed one is added, which is that within 4 Å whose 1s level the defect moves most, up or down. In, Ga and Zn count as bonded to O within 2.65, 2.35 and 2.5 Å, and to H within 2.45, 2.2 and 2.25, and H to O within 1.3.", "film's_making": "The film is modelled by 7 cubic, periodic and stoichiometric cells of 162 atoms, with no surface and no hydrogen of their own. A learned potential cooled each from a melt, at 10 K/ps from 1,900 to 700 K, at no pressure. 3 more of this film's cells were dropped for beginning to crystallise. r²SCAN relaxed the cells to zero pressure, though a cube keeps a shear stress of about 1 GPa, and aged them: it put a vacancy (neutral, and +2) or a proton at each O, or a hydride beside each metal atom, relaxed, undid that and relaxed again, and kept any form that was over 0.04 eV lower with no O–O or metal–metal bond. A wider search can still find lower ones. A sputtered or ALD film isn't made so, and its structure may differ.", "known_errors": "Against PySCF's r²SCAN with all electrons in 11 small molecules, the gradients at In, Ga and Zn were on average 10 to 12% too small with the usual potentials, and 2 to 4% with semicore ones, which free the next s and p shells. With either they were about 4% too small at O, and 3% too large at H. In four cells of amorphous InGaZnO₄, semicore potentials raised In's by 10%, Ga's by 9% and Zn's by 4%. No value here is corrected for that. In five defects' cells with the usual potentials, a cutoff of 600 eV or four k-points moved an element's in r²SCAN by under 1% on average. No larger cell was tried, and no second code has repeated a film.", "lab_check": "Against seven measured couplings of Zn, Ga and O in crystalline oxides and hydroxides, r²SCAN's median miss was 20%, which misses our bar of 15%, LAK's 20% and HSE06's 18%. r²SCAN's were 20 to 26% too small at three Ga, 43% at the one Zn, and up to 17% too large at three O. With semicore potentials, which we tried afterwards, its median miss was 18%. We found none at In or H, or in a film.", "series": "Quadrupole couplings: oxygen vacancies in amorphous In–Ga–Zn oxide (In:Ga:Zn = 2:1:3)", "cell": {"name": "cell 3, site 74", "atoms_with_no_defect": "In24 Ga12 Zn36 O90", "side_Å": 12.69, "film's_density_g/cm³": 6.06}, "charge": "0", "metals_about_the_vacant_site_in_the_perfect_film": "In2GaZn", "atoms_within_4_Å_of_the_defect_or_described_below,_by_their_numbers_in_this_cell,_xyz_in_Å": "the vacant site: 0.00 0.00 0.00; In 9: 1.62 0.27 0.46; Zn 54: -0.79 1.62 0.54; Ga 26: -0.73 -1.19 1.62; O 73: -1.23 0.66 2.24; In 0: 0.61 0.33 -2.66; O 93: 2.19 -0.60 -1.67; O 152: -2.43 1.71 -0.40; O 90: -0.04 -2.88 0.96; O 105: 2.68 -1.45 1.03; O 115: -1.12 -0.72 -2.98; O 143: 1.92 1.32 2.39; O 137: -2.54 -1.64 1.45; O 117: 0.29 -1.34 3.17; O 132: 2.90 1.89 -0.11; O 155: 0.02 3.28 1.13; O 119: -0.02 2.31 -2.74; Zn 69: 0.28 1.28 3.44; Zn 51: 3.16 -2.04 -0.68; Ga 30: -1.25 -2.53 -2.73; Zn 62: -3.49 -1.87 -0.22", "nuclei": [{"nucleus": "¹⁷O of atom 73", "is": "the most changed O within 4 Å", "neighbours_(and_how_many_O_each_metal_has)": "Zn at 1.93 Å (4 O), Zn at 2.01 Å (3 O), Ga at 2.02 Å (4 O), Zn at 2.02 Å (4 O)", "from_the_defect_Å": 2.64, "in_the_perfect_film": "Zn at 1.90 Å (4 O), Zn at 1.98 Å (4 O), Zn at 2.00 Å (4 O), Ga at 2.11 Å (5 O)", "moved_from_there_Å": 0.08, "in_the_perfect_film_in_r²SCAN": {"C_Q_MHz": -1.7, "η": 0.64}, "C_Q_MHz": {"r²SCAN": -1.83, "LAK": -1.71, "HSE06": -1.82}, "η": {"r²SCAN": 0.84, "LAK": 0.92, "HSE06": 0.89}}, {"nucleus": "¹¹⁵In of atom 9", "is": "a metal with a share of the trapped electrons", "neighbours": "O at 2.10, 2.15, 2.22 and 2.37 Å; nearest metal Zn at 2.77 Å", "from_the_defect_Å": 1.71, "in_the_perfect_film": "O at 2.05, 2.07, 2.10, 2.13 and 2.27 Å; nearest metal Zn at 2.92 Å", "moved_from_there_Å": 0.4, "s_electrons_gained_in_r²SCAN": 0.11, "in_the_perfect_film_in_r²SCAN": {"C_Q_MHz": -139, "η": 0.48}, "C_Q_MHz": {"r²SCAN": -187, "LAK": -201, "HSE06": -206}, "η": {"r²SCAN": 0.76, "LAK": 0.71, "HSE06": 0.72}}], "other_atoms_within_4_Å": {"columns": "the atom (and its neighbours), its distance from the defect in Å, C_Q in MHz in the perfect film in r²SCAN, the same here in r²SCAN, LAK and HSE06, and η here in r²SCAN", "rows": ["Zn 54 (3 O, was 4 O) 1.88 22.5 21.2 20.9 21.1 0.79", "Ga 26 (4 O, was 5 O) 2.15 -5.7 25.0 24.6 26.4 0.31", "In 0 (4 O, was 5 O) 2.75 -177 -171 -169 -183 0.64", "O 93 (In3Zn) 2.82 4.22 4.88 4.45 5.12 0.75", "O 152 (InZn2) 3.00 3.76 4.36 4.02 4.57 0.63", "O 90 (In2GaZn) 3.04 -2.61 -3.65 -3.40 -3.79 0.49", "O 105 (InZn3) 3.22 1.91 2.31 2.13 2.40 0.63", "O 115 (In2Ga) 3.26 5.53 5.50 5.10 5.75 0.39", "O 143 (InZn3) 3.34 -1.65 1.59 1.52 1.68 0.68", "O 137 (Ga2Zn) 3.35 5.81 5.86 5.47 6.08 0.36", "O 117 (Ga2Zn) 3.45 -4.29 -3.95 -3.75 -4.12 0.82", "O 132 (In2Zn2) 3.46 3.25 3.21 3.04 3.37 0.16", "O 155 (In2Zn2) 3.47 1.69 1.84 1.74 1.89 0.08", "O 119 (In2Zn) 3.58 4.80 4.87 4.47 5.14 0.61", "Zn 69 (4 O) 3.68 22.0 24.1 24.6 24.4 0.13", "Zn 51 (4 O) 3.82 -19.4 -21.8 -22.0 -22.9 0.62", "Ga 30 (4 O) 3.93 -12.9 -13.3 -13.3 -13.9 0.91", "Zn 62 (4 O) 3.96 24.7 24.8 25.4 25.1 0.27"]}, "run_times": ["r²SCAN ground state, with core levels and field gradients, in VASP, 2 runs (161 to 162 atoms): 637 to 681 s each on 16 vCPUs (Intel Xeon).", "LAK ground state, with core levels and field gradients, in VASP (161 atoms): 787 s on 16 vCPUs (Intel Xeon).", "HSE06 ground state, with core levels and field gradients, in VASP (161 atoms): 2,655 s on 16 vCPUs (AMD EPYC)."]}